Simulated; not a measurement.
{"formula": "Pr3WO6(BO3)", "space_group": "P6_3", "property": "piezoelectric response", "method": {"name": "r²SCAN, from the Berry phases and stresses of strained cells, the Born charges and the vibrations at Γ, at 0 K", "program": "our DFT code", "known_error": "In our tests of r²SCAN on three crystals like wurtzite, d₃₃ was 2 to 20% from the measured one, and a soft crystal's coefficients, or those whose electrons' and atoms' parts largely cancel, can be much further off; none of those tests used our PAW files with 4f in the core."}, "notes": ["The coefficients are the independent ones of one domain, in Voigt's notation, with x along a and y in the plane of a and b. e is for a held strain, and d for a free crystal. Both change sign in the inverted crystal.", "The values leave out spin–orbit coupling.", "The remaining notes are on the crystal's structure and ground state.", "Pr is calculated as trivalent, with its 4f electrons held in the core, so their moment and levels are left out. Its PAW file is pslibrary's, regenerated with an added f projector that was set by agreement with VASP.", "Pr's filled 4f level can really lie above the anions' bands, and narrow the gap greatly.", "The gap in r²SCAN is usually too narrow, unless a real 4f level lies inside it.", "The ground state's values with spin–orbit coupling are our DFT code's without it, plus the changes that VASP finds in r²SCAN, since our DFT code can't add it with our PAW files that hold 4f electrons in the core."], "values": {"largest_longitudinal_e_C_per_m2": 0.77, "largest_longitudinal_d_pC_per_N": 4.2, "largest_shear_d_pC_per_N": 8.3, "size_of_hydrostatic_d_pC_per_N": 4.5, "largest_longitudinal_g_mV_m_per_N": 31.0, "largest_thickness_coupling_k2_percent": 2.1, "largest_shear_thickness_coupling_k2_percent": 3.1, "largest_clamped_film_e31f_C_per_m2": 0.35, "largest_harvesting_figure_GPa": 0.95, "e_C_per_m2": {"e14": -0.16, "e15": 0.46, "e31": 0.52, "e33": 0.7}, "d_pC_per_N": {"d14": -2.9, "d15": 8.3, "d31": 1.0, "d33": 2.6}, "elastic_constants_GPa": {"C11": 215, "C12": 94.9, "C13": 88.3, "C33": 203, "C44": 55.4}}, "structure": {"cell": {"a": 8.774, "c": 5.578}, "sites": [["Pr", "6c", 0.0842, 0.3592, 0], ["W", "2b", "1/3", "2/3", 0.459], ["B", "2a", 0, 0, 0.3431], ["O", "6c", 0.0449, 0.1741, 0.3508], ["O", "6c", 0.1402, 0.6213, 0.2352], ["O", "6c", 0.2013, 0.7285, 0.6604]], "relaxed_in": "r²SCAN", "starting_structure": "a calculated one from the Materials Project"}, "ground_state": {"method": "r²SCAN", "program": "our DFT code", "energy_above_hull_meV_per_atom": 0, "magnetic_order_without_4f_moments": "none"}, "notes_on_the_results": {"notes": ["The longitudinal e is largest in size along any direction 37° from c, at +0.77 C/m². Of that, −0.01 comes from the electrons with the atoms held, and +0.78 from the atoms' shifts, to which the vibration at 169 cm⁻¹ (65% O and 23% Pr, by kinetic energy) gives +0.45.", "A plate's most nearly longitudinal thickness vibration has a coupling k² of up to 2.1%, with the plate's normal along any direction 39° from c. Along it, the static permittivity with the cell held is 15.4, and the stiffness against stretching is 203 GPa. A shear thickness vibration's k² is up to 3.1%, with the normal along any direction normal to c. Its motion is along (x, y, z) = (0.00, 0.00, 1.00) if the normal lies along x, with an e of 0.46 C/m² in size and a stiffness at zero field of 55.4 GPa. The static permittivity along that normal is 13.5.", "In a film that its substrate holds in the plane, the transverse coefficient e₃₁,f, which is the charge on its faces for a stretch in the plane, is up to 0.35 C/m² in size, with the film's normal along any direction 62° from c. With that normal, e₃₁,f is −0.35 C/m² for a stretch along (x, y, z) = (−0.45, 0.35, 0.82) if the normal lies between x and z, against +0.03 for one across that. Of the −0.35, +0.02 comes from the electrons with the atoms held, and −0.37 from the atoms' shifts, to which the vibration at 677 cm⁻¹ (95% O, by kinetic energy) gives −0.22. The harvesting figure e₃₁,f²/ε is up to 0.95 GPa, with the normal along any direction 62° from c, where the film's relative permittivity is 14.6.", "In size, the largest longitudinal d is 4.2 pC/N, along any direction 47° from c. The largest voltage coefficient g of a plate with electrodes on its faces, which is d over the free crystal's permittivity, both along its normal, is 31.0 mV m/N, along any direction 50° from c. The largest shear coefficient of any cut is 8.3 pC/N in size, with the field along any direction normal to c, and the shear in a plane that contains the field. The hydrostatic coefficient, which is the polarisation that an equal pressure on all sides gives, is 4.5 pC/N in size. For a field along the polar axis, in whichever sense gives the larger result, the least of the three principal strain coefficients is 1.0 pC/N, so the crystal swells in every direction."]}, "run_times": {"this_property": ["Our DFT code, r²SCAN DFPT Γ-point phonons, permittivity and Born charges with their ground state (28 atoms, 36 k-points, 4×4×4 k-mesh for the field's response in a reduced basis): 13 min on 16 vCPUs (AMD EPYC).", "Our DFT code, r²SCAN single point with Berry-phase polarisation, 3 runs (28 atoms, 45 k-points): 17 to 23 s each on 4 vCPUs, summing to 63 s.", "Our DFT code, r²SCAN single point with Berry-phase polarisation, 2 runs (28 atoms, 45 k-points): 15 to 16 s each on 16 vCPUs (AMD EPYC).", "Together these used 3.7 vCPU-hours."]}}